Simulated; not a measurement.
{"formula": "Y3Pd4In2", "space_group": "C2/m", "property": "optical response and colour of a metal", "method": {"name": "r²SCAN", "program": "dft", "known_error": "In our tests on 21 metals, its reflectance near 633 nm missed the measured one by 4 percentage points in the median, but by 19 to 28 in copper, TiN and AuAl₂, and in an earlier test by 38 in VN."}, "notes": ["The spectrum is that of independent particles, without local fields or spin–orbit coupling. The free electrons' damping isn't calculated, but taken as 0.1 eV. The transitions between bands are smeared by 0.1 eV, and their lifetimes, which would smooth peaks and dips, are left out.", "A reflectance is a flat surface's at normal incidence, and the colour is that of its mirror reflection in daylight. They and ε are means over polarisations. The film is free-standing and has that mean ε, and the sunlight is AM1.5G. The sphere is far smaller than the wavelength, and a value for a range is a mean over photon energy.", "The lowest plasmon is taken as the first energy at which ε₁ rises through zero with an ε₂ under 2, or under 5 if that zero is sharp. The strongest peak of energy loss can lie far higher. Over 8 eV ε₁ often grazes zero, so the plasmon can be many eV wide, and another zero could have counted. Its energy hasn't been tested against measurement."], "structure": {"cell": {"a": 9.621, "b": 4.508, "c": 8.946, "beta": 92.95}, "sites": [["Y", "2a", 0, 0, 0], ["Y", "4i", 0.3689, 0, 0.6095], ["Pd", "4i", 0.0777, 0, 0.6308], ["Pd", "4i", 0.2926, 0, 0.9105], ["In", "4i", 0.3279, 0, 0.2152]], "relaxed_in": "r²SCAN", "starting_structure": "a guess, made by putting other elements into a known structure and scaling its cell"}, "values": {"unscreened_plasma_energy_of_free_electrons_eV": 3.7, "least_unscreened_plasma_energy_over_polarisations_eV": 2.75, "polarisation_of_plasmon_and_onset": "in the direction in which the crystal conducts best", "lowest_plasmon_eV": 11.88, "interband_onset_eV": null, "reflectance_percent": {"450 nm": 41, "550 nm": 47, "633 nm": 56, "650 nm": 57}, "permittivity_at_633_nm": {"ε1": -4.6, "ε2": 11}, "interband_ε2": {"0.5 eV": 88, "0.75 eV": 56, "1 eV": 32, "1.25 eV": 22, "1.5 eV": 15, "2 eV": 11, "3 eV": 7.7, "5 eV": 8.0}, "plasmonic_quality_−ε1/ε2_at_633_nm": 0.41, "colour_CIELAB": {"L*": 75, "a*": 5, "b*": 8, "C*": 10}, "sunlight_absorbed_by_an_opaque_piece_percent": 40, "daylight_through_a_10_nm_film_percent": 41, "width_of_hyperbolic_range_eV": 0.0, "absorption_of_a_small_sphere_in_water_um2_per_um3": {"400 to 700 nm": 26, "700 to 1350 nm": 6.0}, "mean_interband_ε2_from_800_to_2500_nm": 38}, "ground_state": {"method": "r²SCAN", "program": "dft", "energy_above_hull_meV_per_atom": 74, "magnetic_order": "none"}, "notes_on_the_results": {"notes": ["The free electrons' plasma energy is 3.70 eV (4.6 along b, 3.5 along c and 2.8 along a). The plasmon is given for light polarised in the direction in which the crystal conducts best. That polarisation's ε₁ first rises through zero at 2.52 eV, but with an ε₂ of 7.2 that is too damped to count as a plasmon. The lowest zero that is sharp, or has little loss, is the plasmon at 11.88 eV.", "For light polarised in the direction in which the crystal conducts best, the ε₂ of the transitions between bands is already over 1 at 0.3 eV, the lowest energy that is looked at, so no onset is given. A clear window, in which it stays under 1 just above the plasmon, is looked for only where the plasmon lies under 5 eV.", "At 633 nm, depending on the polarisation, the reflectance runs from 54 to 59%, a contrast of 5 points.", "The absorption of a small sphere of it in water has no strong, clear peak between 0.5 and 5 eV, but rises to 64 μm² per μm³ by 5 eV. The sphere's plasmon needs ε₁ near −3.5 and a small ε₂.", "From 2.37 eV to 3.40 eV, ε₁ is negative for one polarisation and positive for another, and that is the widest of several such stretches. But to count as hyperbolic it has to be larger in size than ε₂ in both, and no such range is 0.05 eV wide. Within that stretch it comes nearest at 3.03 eV, where ε is −2.0 + 7.9i at 39° from c and 2.2 + 8.5i at 36° from a."]}, "run_times": {"this_property": ["r²SCAN single point with independent-particle optics (9 atoms, 320 k-points, 160-point k-mesh for the optics, 158 bands, k·p interpolation between the k-points): 2.1 min on 4 vCPUs (AMD EPYC)."]}}